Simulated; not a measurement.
{"formula": "Ag8Zn2Sn", "space_group": "C2/m", "property": "Bader charges", "method": {"name": "r²SCAN, with Bader's analysis of the density", "program": "our DFT code", "known_error": "In our tests on over 100 crystals, our DFT code's and VASP's mean charges of an element differed by 0.01 e in the median, and by about 0.3 e at most, in perchlorates, where our DFT code's match a calculation with all the electrons."}, "notes": ["A Bader charge is not an oxidation state: in a salt it's usually smaller, and in an alloy it also counts how the atoms share the space.", "Our own script averages the atoms' charges, and gives any maximum of the density on a bond between two like atoms of a non-metal or metalloid to those atoms.", "Electrons between the atoms, as in an electride, count as an atom's unless the density has a maximum there.", "The values leave out spin–orbit coupling.", "The remaining notes are on the crystal's structure and ground state.", "r²SCAN puts grey tin, the reference for Sn, about 0.1 eV per atom too far below white tin, the metal (against the real difference in Mehl et al., arXiv:2010.07168). So a metal's formation energy can be about 0.1 eV too high for each Sn atom, as our fit to measured intermetallics also finds, with a wide scatter. That changes its energy above the hull only where elemental Sn is a competing phase."], "values": {"mean_charges_e": {"Ag": -0.1, "Zn": 0.29, "Sn": 0.23}, "mean_basin_volumes_Å3": {"Ag": 18.8, "Zn": 13.5, "Sn": 21.2}}, "structure": {"cell": {"a": 7.509, "b": 12.026, "c": 4.787, "beta": 113.21}, "sites": [["Ag", "4g", 0, 0.2307, 0], ["Ag", "4i", 0.4024, 0, 0.1865], ["Ag", "8j", 0.2064, 0.1199, 0.6161], ["Zn", "4h", 0, 0.3106, 0.5], ["Sn", "2a", 0, 0, 0]], "relaxed_in": "r²SCAN", "starting_structure": "a calculated one from the Alexandria database"}, "ground_state": {"method": "r²SCAN", "program": "our DFT code", "energy_above_hull_meV_per_atom": 85, "magnetic_order": "none"}, "run_times": {"this_property": ["Our DFT code, r²SCAN single point with Bader charges (11 atoms, 432 k-points): 37 s on 16 vCPUs (Intel Xeon)."]}}